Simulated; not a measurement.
{"formula": "BaRh2AsP", "space_group": "I4mm", "property": "band gap", "method": {"name": "HSE06, without phonons or spin–orbit coupling", "program": "dft", "known_error": "In our tests HSE06 closed several narrow gaps, of up to 0.3 eV, and an optical one of 0.75 eV. A zero can also be false where the real crystal has a lower symmetry."}, "values": {"band_gap_eV": 0.0}, "structure": {"cell": {"a": 3.989, "c": 12.952}, "sites": [["Ba", "2a", 0, 0, 0], ["Rh", "4b", 0, 0.5, 0.2388], ["As", "2a", 0, 0, 0.3508], ["P", "2a", 0, 0, 0.6465]], "relaxed_in": "r²SCAN", "starting_structure": "a calculated one from the Open Quantum Materials Database"}, "ground_state": {"method": "r²SCAN", "program": "dft", "energy_above_hull_meV_per_atom": 2, "band_gap_eV": 0.0, "magnetic_order": "none"}, "run_times": {"this_property": ["HSE06 single point with band energies (5 atoms, 147 k-points, bands at 9 k-points): 97 s on 16 vCPUs (AMD EPYC)."]}}